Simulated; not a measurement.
{"formula": "LuNpO4", "space_group": "R-3m", "property": "magnetic ground state among collinear orders", "method": {"name": "r²SCAN", "program": "dft", "known_error": "On compounds of Ce, Yb and the actinides in our tests, it told rightly whether a magnet has a net moment or is an antiferromagnet in 29 of 41, and gave moments to 30 of 43 that have no magnetic order."}, "notes": ["The moments are spins alone, and a site's is that within a sphere whose radius is about 0.4 of its atom's shortest bond.", "A label such as O2 counts that element's sites, in the structure's order.", "The values with spin–orbit coupling rest on a further run, with no atom moved and the spins started along c. All the others leave it out. A small change in an actinide's spin doesn't show that the coupling matters little.", "A partly filled 5f shell has several states in r²SCAN, and a calculation can end in one that is up to 0.1 eV per atom above the lowest, with another gap and another ranking of the magnetic orders.", "The moments on neptunium are the spins alone, without the orbital moment, which opposes the spin and is usually as large or larger. The real moments on neptunium, and their order, may be quite different, or they may vanish.", "r²SCAN puts the filled 5f levels of neptunium too high and the empty ones too low, so the real gap may be much wider than r²SCAN's, as it was by 1.5 to 2 eV in our tests of three dioxides.", "With spin–orbit coupling a gap in r²SCAN is usually too narrow, so it needn't be nearer the real one than the gap without."], "caution": "Some of these results are doubtful; see the notes after them.", "values": {"magnetic_order": "ferromagnetic", "kind_of_order_is_decided_in_this_method": false, "net_moment_μB_per_formula_unit": 2.0, "magnetisation_T": 0.31, "site_moments_μB": {"Np": 1.81, "O2": -0.06}, "with_spin_orbit": {"sizes_of_spin_moments_μB": {"Np": 1.7}, "net_spin_moment_μB_per_formula_unit": 1.9}, "without_it_on_the_same_k_points": {"sizes_of_spin_moments_μB": {"Np": 1.81}, "net_spin_moment_μB_per_formula_unit": 2.0}, "list_of_orders_from_another_structure_or_filling": [{"order": "spins opposed in 2/3 of the Np–Np pairs at 3.81 Å, half at 6.28 Å and 1/3 at 6.60 Å", "energy_meV_per_magnetic_atom": -86}, {"order": "spins opposed in 2/3 of the Np–Np pairs at 3.81 Å, 2/3 at 6.28 Å and 1/3 at 6.60 Å", "energy_meV_per_magnetic_atom": -86}, {"order": "spins opposed in 2/3 of the Np–Np pairs at 3.81 Å, 1/3 at 6.28 Å and 1/3 at 6.60 Å", "energy_meV_per_magnetic_atom": -86}, {"order": "spins opposed in 2/3 of the Np–Np pairs at 3.81 Å, 1/3 at 6.28 Å and 2/3 at 6.60 Å", "energy_meV_per_magnetic_atom": -67}, {"order": "parallel spins", "energy_meV_per_magnetic_atom": 0}]}, "structure": {"cell": {"a": 3.83, "c": 17.515}, "sites": [["Lu", "3a", 0, 0, 0], ["Np", "3b", 0, 0, 0.5], ["O", "6c", 0, 0, 0.1303], ["O", "6c", 0, 0, 0.3792]], "relaxed_in": "r²SCAN", "starting_structure": "a calculated one from the Alexandria database"}, "ground_state": {"method": "r²SCAN", "program": "dft", "energy_above_hull_meV_per_atom": 33}, "notes_on_the_results": {"notes": ["Opposed spins lay about as low or lower in the rougher runs, and that order may not have been relaxed in the structure by which parallel spins then gained, so the kind of order isn't decided.", "By their coarse meshes of k-points, the list's energies can be several meV off.", "The crystal lies 33 meV per atom above another structure of this formula, one built by analogy with a form of TlNpO₄, in space group I4/mcm.", "This is the lowest state found from eight collinear starts. The list's distances and energies, per Np, are from rougher runs with fewer k-points, on the structure to which parallel spins first relaxed. With the two compared states relaxed and with the full k-points, the best other state lies 3.4 meV per Np higher. The gap depends on the magnetic order: on the k-points of the final runs in r²SCAN, an order with opposed spins at +3.4 meV per Np has a gap about 0.5 eV wider than the given order's. The list leaves out further states, from −67 up.", "Parallel spins gain 106 meV per Np by a distortion that changes the crystal's symmetry, to which an opposed order led, and the comparison allows for that. Much of that gain may come from another filling of the f orbitals, and not from the atoms' moves.", "A distortion to a lower symmetry strains the crystal by up to 1.5% and shifts atoms by up to 0.01 Å, which is averaged out in the structure that is given. Before that averaging, Np has 8 O at 2.12 to 2.34 Å.", "The list is from before parallel spins gained 106 meV per Np, so its differences hold much of that gain, and aren't couplings of the spins."]}}